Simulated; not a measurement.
{"formula": "CdC5ONH5Cl2", "space_group": "C2/c", "property": "Seebeck coefficient against doping and temperature", "of": {"carriers": "electrons"}, "method": {"name": "Boltzmann equation at a constant relaxation time, on r²SCAN's bands with spin–orbit coupling and without rVV10", "program": "The DFT code and BoltzTraP2 26.3.1", "known_error": "In our only tests with gaps over 1 eV in r²SCAN, on three oxides and TiCoSb, whose gaps reach 2.2 eV, it fell short of all 14 measured coefficients, typically by a third."}, "notes": ["BoltzTraP2 interpolated the bands from 101 k-points that symmetry leaves distinct, and misses further points near the edges by about 1 meV.", "Each mass is that of one parabolic band with as many electrons and the same conductivity or Seebeck coefficient.", "While one sign of carrier conducts, the coefficient depends on how the relaxation time changes with energy, and not on its length. The second set of values has scattering in proportion to the density of states, which in doped crystals missed measurements by more, nearly always falling short, and sometimes had the wrong sign.", "The highest power factor is sought among the dopings of 10¹⁷ to 10²¹ per cm³ that give the coefficient the carriers' own sign, and leave the Fermi level within 0.5 eV of the gap.", "Doping only moves the Fermi level in the static crystal's bands, which is crude at 10²¹ per cm³. Phonon drag and polarons are left out, and whether the crystal can be so doped or so heated isn't calculated.", "The remaining notes are on the crystal's structure and ground state.", "The gap in r²SCAN+rVV10 is typically 20 to 30% too narrow, by our tests."], "caution": "Some of these results are doubtful; see the notes after them.", "structure": {"cell": {"a": 9.147, "b": 15.418, "c": 6.68, "beta": 127.26}, "sites": [["N", "4e", 0, 0.3679, 0.25], ["H", "4e", 0, 0.4339, 0.25], ["H", "8f", 0.0885, 0.2031, 0.6323], ["H", "8f", 0.0882, 0.3651, 0.6174], ["Cd", "4a", 0, 0, 0], ["C", "4e", 0, 0.1887, 0.25], ["C", "8f", 0.0478, 0.2367, 0.4633], ["C", "8f", 0.0486, 0.3252, 0.4585], ["O", "4e", 0, 0.105, 0.25], ["Cl", "8f", 0.2453, 0.0612, 0.9562]], "relaxed_in": "r²SCAN+rVV10", "starting_structure": "a measured one from the Crystallography Open Database"}, "values": {"net_doping_per_cm3": [1e+18, 1e+19, 1e+20, 1e+21], "seebeck_coefficient_microvolt_per_K": {"300 K": [-696, -498, -300, -106], "600 K": [-738, -539, -340, -134], "900 K": [-751, -552, -353, -145]}, "seebeck_coefficient_with_scattering_by_density_of_states_microvolt_per_K": {"300 K": [-685, -487, -290, -110], "600 K": [-742, -544, -346, -144], "900 K": [-758, -559, -360, -153]}, "seebeck_coefficient_by_axis_microvolt_per_K": {"best conducting": {"300 K": [-706, -507, -310, -117], "600 K": [-748, -549, -350, -143], "900 K": [-758, -560, -360, -151]}, "second": {"300 K": [-665, -466, -266, -56], "600 K": [-694, -496, -296, -83], "900 K": [-710, -512, -312, -101]}, "third": {"300 K": [-698, -499, -301, -93], "600 K": [-721, -523, -323, -109], "900 K": [-734, -536, -336, -127]}}, "conductivity_over_relaxation_time_1e18_per_ohm_m_s": {"300 K": [0.0064, 0.064, 0.64, 5.9], "600 K": [0.0056, 0.056, 0.55, 5.1], "900 K": [0.0047, 0.047, 0.47, 4.2]}, "conductivity_over_relaxation_time_by_axis_1e18_per_ohm_m_s": {"best conducting": {"300 K": [0.014, 0.14, 1.4, 14], "600 K": [0.013, 0.13, 1.3, 13], "900 K": [0.012, 0.12, 1.2, 11]}, "second": {"300 K": [0.0043, 0.043, 0.42, 3.0], "600 K": [0.0027, 0.027, 0.27, 2.0], "900 K": [0.0019, 0.019, 0.19, 1.4]}, "third": {"300 K": [0.00074, 0.0074, 0.074, 0.71], "600 K": [0.00061, 0.0061, 0.06, 0.52], "900 K": [0.00048, 0.0047, 0.047, 0.39]}}, "fermi_level_above_the_conduction_band_bottom_eV": {"300 K": [-0.16, -0.1, -0.03, 0.05], "600 K": [-0.35, -0.23, -0.11, 0.03], "900 K": [-0.56, -0.38, -0.2, 0.0]}, "conductivity_mass_in_electron_masses": {"300 K": [4.4, 4.4, 4.4, 4.7], "600 K": [5.1, 5.1, 5.1, 5.5], "900 K": [6.0, 6.0, 6.0, 6.6]}, "seebeck_mass_in_electron_masses": {"300 K": [4.8, 4.8, 4.7, 3.9], "600 K": [3.3, 3.3, 3.3, 2.6], "900 K": [2.4, 2.4, 2.4, 1.9]}, "highest_power_factor_over_relaxation_time_1e10_W_per_m_K2_s": {"300 K": 8.2, "600 K": 11, "900 K": 10}, "doping_at_that_power_factor_per_cm3": {"300 K": 4e+20, "600 K": 5e+20, "900 K": 6e+20}, "seebeck_coefficient_at_that_power_factor_microvolt_per_K": {"300 K": -172, "600 K": -191, "900 K": -196}, "gap_of_these_bands_eV": 3.77}, "ground_state": {"method": "r²SCAN+rVV10", "program": "dft", "energy_above_hull_meV_per_atom": 171, "magnetic_order": "none"}, "notes_on_the_results": {"notes": ["The bands have a gap of 3.77 eV, against a gap of 3.77 eV without spin–orbit coupling.", "Within 0.3 eV of their bottom, the conduction bands have minima at the zone-boundary point k = (0.5, 0.5, −0.5) (one valley). Here k is in the reciprocal axes of the conventional cell. Valleys with a barrier of under 15 meV between them count as one.", "The values without an axis are for grains of all orientations side by side. In so low a symmetry the axes are the conductivity's principal ones, which are found anew at each doping and temperature. It can conduct under 5% as well along the third as it does at best, so the coefficient there is of little use."]}, "run_times": {"this_property": ["r²SCAN single point (30 atoms, 36 k-points): 16 s on 4 vCPUs (AMD EPYC).", "r²SCAN single point (30 atoms, 120 k-points): 14 s on 16 vCPUs (AMD EPYC).", "r²SCAN single point with band energies, 2 runs (30 atoms, 36 k-points): 11 s (bands at 31 k-points) and 15 s (bands at 64 k-points) on 16 vCPUs (AMD EPYC).", "r²SCAN+SOC single point with band energies, 2 runs (30 atoms, 36 k-points): 32 s (bands at 39 k-points) and 54 s (bands at 94 k-points) on 16 vCPUs (AMD EPYC).", "BoltzTraP2, band interpolation and Boltzmann transport (30 atoms, 13 bands, 101 irreducible k-points): 4 s on 4 vCPUs (Intel Xeon).", "BoltzTraP2, band interpolation and search for valleys (30 atoms, 13 bands, 101 irreducible k-points): 2 s on 4 vCPUs (Intel Xeon).", "Together these used 35 vCPU-minutes."]}}